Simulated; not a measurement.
{"formula": "W2MoMn3B4", "space_group": "Amm2", "property": "orbital make-up of the electronic states", "method": {"name": "r²SCAN, with Löwdin's projections of the states", "program": "our DFT code", "known_error": "In our tests on 61 crystals, our DFT code and VASP agreed within 0.05 eV on a centre and 1 point on a share nine times in ten, but another choice of orbitals often changes a share by 10 to 60% of itself, and typically moves a centre by 0.1 eV, or by 0.3 for an early metal's d and 0.7 for a metal's p."}, "notes": ["Our DFT code projects the states on free atoms' orbitals, made orthogonal by Löwdin's method, and our own script averages over energy, so counts and shares are approximate.", "A shell's centre is the mean energy of the middle 80% of its filled states, over all its element's atoms, and its marks are the means around their 10% and 90% points. Its count includes its share of the bonds, so a formally empty shell has one too.", "Energies are from the Fermi level, and states are counted down to −12 eV, or −17 for W 5d, Mo 4d and B 2p. A shell may have gaps between its marks, so its centre is a mean and needn't be a level. Weight in a distant band can pull a mark far out, and the centre too.", "Densities of states are of both spins, and are converged to about 5%, except beside narrow peaks and in dips. Those at the Fermi level are averaged over about 0.1 eV, so beside a steep edge they take in its tail.", "The rest of the states lies in shells that aren't named, such as most elements' outer s, or in no orbital, as between the atoms. Most metals' empty p shells aren't projected on, so their neighbours' counts and shares take in part of that weight.", "These states are calculated without spin–orbit coupling, which would split W 5d.", "The remaining notes are on the crystal's structure and ground state.", "r²SCAN can give a metal moments that are too large, or that the real one lacks, and can choose the wrong order."], "values": {"filled_shells": {"W 5d": {"electrons_per_atom": 4.9, "centre_eV": -3.81, "lower_mark_eV": -7.7, "upper_mark_eV": -1.0}, "Mo 4d": {"electrons_per_atom": 5.2, "centre_eV": -3.59, "lower_mark_eV": -7.4, "upper_mark_eV": -1.0}, "Mn 3d": {"electrons_per_atom": 5.7, "centre_eV": -2.54, "lower_mark_eV": -5.1, "upper_mark_eV": -0.7}, "B 2p": {"electrons_per_atom": 2.6, "centre_eV": -4.81, "lower_mark_eV": -8.4, "upper_mark_eV": -2.1}}, "states_at_the_fermi_level_per_eV_per_atom": 0.3, "mean_states_per_eV_per_atom_in_ranges_from_the_fermi_level": {"−1.5 to 0 eV": 0.56, "−0.3 to 0 eV": 0.35, "0 to 0.3 eV": 0.3, "0 to 1.5 eV": 0.46}, "shares_at_the_fermi_level_percent": {"Mn 3d": 48, "W 5d": 27, "Mo 4d": 10, "B 2p": 9, "the rest": 6}, "states_at_the_fermi_level_per_eV_per_atom_of_its_element": {"W 5d": 0.41, "Mo 4d": 0.32, "Mn 3d": 0.49, "B 2p": 0.065}}, "structure": {"cell": {"a": 3.14, "b": 8.105, "c": 8.061}, "sites": [["W", "4d", 0, 0.1771, 0], ["Mo", "2a", 0, 0, 0.3265], ["Mn", "2a", 0, 0, 0.6797], ["Mn", "4e", 0.5, 0.2464, 0.7493], ["B", "2b", 0.5, 0, 0.1134], ["B", "2b", 0.5, 0, 0.88], ["B", "4e", 0.5, 0.1108, 0.5088]], "relaxed_in": "r²SCAN", "starting_structure": "a calculated one, made by putting other elements into a structure from the Materials Project or the Crystallography Open Database and relaxing it with the learned potential PET-OMat"}, "ground_state": {"method": "r²SCAN", "program": "our DFT code", "energy_above_hull_meV_per_atom": 18, "magnetic_order": "antiferromagnetic"}, "notes_on_the_results": {"notes": ["Within 1.5 eV of the Fermi level the density of states, per eV and atom and averaged over about 0.1 eV, is highest (0.77) at the lower end of that range. Within 1.5 eV of the Fermi level it is lowest (0.28) at +0.10 eV."]}, "run_times": {"this_property": ["Our DFT code, r²SCAN single point with density of states (20 atoms, 275 k-points, 1,344-point k-mesh for the density of states, spin-polarised): 2.0 min on 16 vCPUs (AMD EPYC)."]}}